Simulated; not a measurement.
{"formula": "Ba2MnS4", "space_group": "I4/mmm", "property": "electric field gradients and quadrupole couplings", "method": {"name": "r²SCAN+rVV10", "program": "dft", "known_error": "In our tests on 74 crystals, none a known magnet or with a U, 83 quadrupole couplings lay typically 10% from the measured ones, but small ones can be far off, and in four salts with nearly degenerate d orbitals Fe's Mössbauer splittings were mostly 1.6 to 3 times too large."}, "notes": ["The gradients are for atoms at rest. Vzz is the tensor's principal value of largest size. A coupling is the size of eQVzz/h, for the isotope's tabulated quadrupole moment Q (Stone, IAEA, INDC(NDS)-0833, 2021). A site's number counts its element's sites in the structure's order.", "The gradients are those of the magnetic state, whose order, uneven filling of the orbitals or slight distortion can give a site a gradient or an asymmetry that the structure's symmetry forbids. Where it makes a site's atoms differ, the largest is given. An NQR line leaves out the hyperfine field of that order, which would split it.", "The remaining notes are on the crystal's structure and ground state.", "Without a U, r²SCAN+rVV10 can turn an insulating sulfide or selenide with moments into a metal, as r²SCAN did GaV₄S₈ in our tests, though most such metals had no gap in HSE06 either.", "r²SCAN+rVV10 can give a metal moments that are too large, or that the real one lacks, and can choose the wrong order."], "caution": "Some of these results are doubtful; see the notes after them.", "structure": {"cell": {"a": 4.719, "c": 15.455}, "sites": [["Ba", "4e", 0, 0, 0.3587], ["Mn", "2a", 0, 0, 0], ["S", "4c", 0, 0.5, 0], ["S", "4e", 0, 0, 0.1568]], "relaxed_in": "r²SCAN+rVV10", "starting_structure": "a calculated one from the Alexandria database"}, "values": {"sites": {"Ba": {"Vzz_1e21_V_per_m2": -0.03}, "Mn": {"Vzz_1e21_V_per_m2": -0.73, "asymmetry": 0.0, "Vzz_axis": "along c (towards a neighbouring S)", "isotope": "55Mn", "quadrupole_coupling_size_MHz": 5.82, "highest_NQR_line_MHz": 1.75}, "S1": {"Vzz_1e21_V_per_m2": 12.5, "asymmetry": 0.33, "isotope": "33S", "quadrupole_coupling_size_MHz": 21.0, "highest_NQR_line_MHz": 10.7}, "S2": {"Vzz_1e21_V_per_m2": 8.69, "asymmetry": 0.0, "isotope": "33S", "quadrupole_coupling_size_MHz": 14.6, "highest_NQR_line_MHz": 7.29}}}, "ground_state": {"method": "r²SCAN+rVV10", "program": "dft", "energy_above_hull_meV_per_atom": 57, "magnetic_order": "ferromagnetic"}, "notes_on_the_results": {"notes": ["At Mn, a coarser mesh of k-points changes the gradient by 13%.", "By Löwdin's projections, Mn's d orbitals hold 5.38 electrons, and dxy + dx²−y² − (dxz + dyz)/2 − dz² is +0.03, with z along the axis of Vzz. These counts move charge from anions to cations, so they compare only between sites with like neighbours, and to about 0.03 electron. A positive imbalance makes Vzz more positive, but uneven p orbitals, which aren't counted, often outweigh it.", "At Ba, S1 and S2, a coarser mesh of k-points may change the gradient by up to a quarter, or by 0.04 × 10²¹ V/m² where it is small.", "At Ba the asymmetry comes out as 0.00, and 137Ba's coupling and highest NQR line as 0.157 and 0.079 MHz. Only Vzz is given as a value, and it shows only that the gradient is near zero, since in a metal so small a one may be mostly the k-mesh's noise."]}, "run_times": {"this_property": ["r²SCAN+rVV10 single point with electric field gradients, 2 runs (7 atoms, spin-polarised): 27 s (2,304 k-points) and 30 s (1,125 k-points) on 16 vCPUs (AMD EPYC).", "r²SCAN+rVV10 single point (7 atoms, 512 k-points, spin-polarised): 19 s on 16 vCPUs (AMD EPYC).", "Together these used 20 vCPU-minutes."]}}